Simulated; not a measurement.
{"formula": "C3H3AgN2", "space_group": "Pbca", "property": "Bader charges", "method": {"name": "r²SCAN+rVV10, with Bader's analysis of the density", "program": "our DFT code", "known_error": "In our tests on over 100 crystals, our DFT code's and VASP's mean charges of an element differed by 0.01 e in the median, and by about 0.3 e at most, in perchlorates, where our DFT code's match a calculation with all the electrons."}, "notes": ["Sites are numbered by element in the order of the structure's list, and are given only where an element's atoms differ by 0.05 e or more.", "A Bader charge is not an oxidation state: in a salt it's usually smaller, and in an alloy it also counts how the atoms share the space.", "Our own script averages the atoms' charges, and gives any maximum of the density on a bond between two like atoms of a non-metal or metalloid to those atoms.", "The remaining notes are on the crystal's structure and ground state.", "The gap in r²SCAN+rVV10 is typically 20 to 30% too narrow, by our tests."], "caution": "The crystal's structure or ground state is in some doubt; see the notes after the results.", "values": {"mean_charges_e": {"Ag": 0.51, "C": 0.27, "N": -0.81, "H": 0.09}, "charges_of_unlike_sites_e": {"C1": -0.06, "C2": 0.43, "C3": 0.45}, "mean_basin_volumes_Å3": {"Ag": 22.5, "C": 11.0, "N": 11.7, "H": 6.1}}, "structure": {"cell": {"a": 5.991, "b": 6.376, "c": 20.311}, "sites": [["Ag", "8c", 0.2185, 0.1746, 0.0036], ["C", "8c", 0.0218, 0.6239, 0.8076], ["C", "8c", 0.1435, 0.2213, 0.6551], ["C", "8c", 0.1894, 0.5762, 0.8527], ["N", "8c", 0.0771, 0.232, 0.5921], ["N", "8c", 0.1281, 0.6404, 0.9127], ["H", "8c", 0.0191, 0.5896, 0.7557], ["H", "8c", 0.1515, 0.0006, 0.8455], ["H", "8c", 0.1967, 0.7153, 0.1694]], "relaxed_in": "r²SCAN+rVV10", "starting_structure": "a measured one from the Crystallography Open Database"}, "ground_state": {"method": "r²SCAN+rVV10", "program": "our DFT code", "energy_above_hull_meV_per_atom": 303, "magnetic_order": "none"}, "notes_on_the_results": {"notes": ["The remaining notes are on the crystal's structure and ground state.", "Its volume ends 7% smaller and its cell's a ends 7% shorter than in the measured structure from which it began. The calculation leaves out thermal and zero-point expansion."]}, "run_times": {"this_property": ["Our DFT code, r²SCAN+rVV10 single point with Bader charges (72 atoms, 50 k-points): 50 s on 16 vCPUs (AMD EPYC)."]}}